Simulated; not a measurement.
{"formula": "La2O3", "space_group": "P-3m1", "property": "the elastic constants, and the bulk, shear and Young's moduli", "method": {"name": "small strains, starting from the crystal as relaxed in LDA", "program": "our DFT code", "run_in": "LDA", "as_run": ["Our DFT code strained the relaxed crystal, in LDA."], "by_quantity": ["bulk modulus: LDA, Hill's mean"], "in_general": "The cell is strained slightly along each independent direction, its atoms are relaxed, and the elastic constants are read from the stresses, in the ground state's own method and magnetic order. The moduli are Hill's means for a dense polycrystal at 0 K. They say how a perfect crystal gives at first, and nothing of when it yields or breaks. Our DFT code, VASP or ABINIT gives the forces and stresses, and our own scripts fit the constants to them. Outside our DFT code they also relax the atoms, and they correct VASP's stress for its cutoff."}, "notes": ["Our DFT code strained the relaxed crystal, in LDA."], "structure": {"cell": {"a": 3.883, "c": 5.95}, "sites": [["La", "2d", "1/3", "2/3", 0.244], ["O", "1a", 0, 0, 0], ["O", "2d", "1/3", "2/3", 0.6466]], "relaxed_in": "LDA", "starting_structure": "a calculated one from the Materials Project"}, "values": {"bulk_modulus_in_GPa": 132, "shear_modulus_in_GPa": 49, "Young's_modulus_in_GPa": 130}, "notes_on_the_results": {"notes": ["Elastic constants in GPa (atoms relaxed under strains of about 1%, x along a and y in the plane of a and b): C₁₁ = 233, C₁₂ = 141, C₁₃ = 94.4, C₃₃ = 138, C₄₄ = 70.2, C₁₄ = 27.6.", "A polycrystal, by Hill's mean: bulk modulus 132 GPa, shear modulus 48.8 GPa, Young's modulus 130 GPa, Poisson's ratio 0.34."]}, "run_times": {"this_calculation": ["Our DFT code, LDA relaxation in a fixed cell for the elastic constants, 4 runs (5 atoms, 288 k-points): from 7 s to 14 s (both of those: 3 steps) on 4 vCPUs, summing to 37 s."]}}